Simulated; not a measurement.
{"formula": "Ga7AlSb8", "space_group": "F-43m", "property": "core-level shift in X-ray photoemission", "of": {"line": "Ga 2p", "reference": "gallium, in space group 64"}, "method": {"name": "r²SCAN without spin–orbit coupling, with a core electron taken out of one atom in a supercell of 64 atoms, and the valence electrons relaxed (ΔSCF). Our own script subtracts the reference crystal's result", "program": "VASP 6.6.1, with our DFT code and pydefect 0.10.1 for a charged supercell's images", "known_error": "In our tests on 31 lines of mostly covalent crystals with a gap and no oxygen or halogen, it missed the measured shifts by 0.3 eV on average, usually too high, and by about 0.9 in diamond, AlN and ZnS, while in ionic oxides most shifts were about 1 eV too high."}, "notes": ["The hole leaves the supercell charged. The screening part includes a correction of +0.12 eV for its periodic images, with the electrons' permittivity of 14.4 that our DFT code gives in r²SCAN.", "Counted from the valence band's top, as the known error's measurements of such crystals are too, a shift tells as much of that top as of the atom's charge. Counted from the Fermi level, as most spectra are, the line would lie higher by up to that top's real distance from the conduction band. The top is r²SCAN's, whose error differs between kinds of state, so a small shift between two crystals with unlike tops may be the functional's.", "If the valence band's top is mainly of the p states of Sb, spin–orbit coupling would raise it, and the shift with it, by tenths of an eV.", "The sites of Ga are numbered as the structure lists them, and a value without a site is the mean over its atoms.", "A positive shift is a higher binding energy than the reference's. The initial-state part is from the level's depth in the ground state, and the screening part is positive where the hole is screened less well than in the reference. Satellites, vibrations and surfaces are left out.", "The level's depth is from the crystal's own cell, and the screening part from two runs of the supercell with the same settings, with the hole and without. There the hole's atom is a species of its own, and the others may have softer PAW files.", "The reference was calculated at its measured structure.", "The remaining notes are on the crystal's structure and ground state.", "Without spin–orbit coupling, a narrow gap in r²SCAN+rVV10 of a compound of Sb, Te, Hg or Tl can be too wide as well as too narrow.", "With spin–orbit coupling a gap in r²SCAN+rVV10 is usually too narrow, so it needn't be nearer the real one than the gap without."], "structure": {"cell": {"a": 12.222}, "sites": [["Ga", "4a", 0, 0, 0], ["Ga", "24g", 0.0002, 0.25, 0.25], ["Al", "4b", 0.5, 0.5, 0.5], ["Sb", "16e", 0.3746, 0.3746, 0.3746], ["Sb", "16e", 0.875, 0.875, 0.875]], "relaxed_in": "r²SCAN+rVV10", "starting_structure": "an ordered model of a disordered alloy, made by putting other elements into a structure from the Materials Project or the Crystallography Open Database and relaxing it with the learned potential PET-OMat"}, "values": {"binding_energy_from_the_valence_band_top_eV": 1116.8, "binding_energy_shift_eV": 0.4, "initial_state_part_eV": -0.01, "screening_part_eV": 0.41, "binding_energy_from_the_valence_band_top_by_site_eV": {"Ga1": 1116.79, "Ga2": 1116.8}, "binding_energy_shift_by_site_eV": {"Ga1": 0.39, "Ga2": 0.4}, "initial_state_part_by_site_eV": {"Ga1": -0.02, "Ga2": -0.01}, "screening_part_by_site_eV": {"Ga1": 0.4, "Ga2": 0.41}, "counted_from": "the valence band's top", "reference_counted_from": "the Fermi level"}, "ground_state": {"method": "r²SCAN+rVV10", "program": "our DFT code", "energy_above_hull_meV_per_atom": 1, "magnetic_order": "none"}, "run_times": {"this_property": ["Our DFT code, r²SCAN DFPT permittivity and Born charges with their ground state (16 atoms, 4×4×4 k-mesh, 7×7×7 k-mesh for the density and further k-points of its own for the field's response): 90 s on 16 vCPUs (Intel Xeon).", "pydefect, image-charge correction: 2 s on 4 vCPUs (AMD EPYC).", "Its runs, timed or not, include those on its reference."]}}